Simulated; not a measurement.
{"subject": "Diffusion of Ge in place of Al, with one Al vacancy, along the Σ5 (310)[001] symmetric tilt boundary of CuAl2 (θ phase)", "series": ["Vacancies, alone or with a guest, diffusing along the Σ5 (310)[001] symmetric tilt boundary of CuAl2 (θ phase), in which the moving element changes", "Diffusion of Ge in place of Al, with one Al vacancy, along grain boundaries of CuAl2 (θ phase), in which the boundary changes"], "method": "Plane-wave PAW r²SCAN, at a cutoff of 450 eV, with no spin–orbit coupling, zero-point energy, tunnelling or entropy. The periodic cell has 168 sites and one defect, 9.6 Å from its images. Its size is fixed, as are the atoms at its second boundary, 13.4 Å away. The perfect crystal's cell has 96 sites, and meshes that are about as dense. A learned potential proposed the defect's forms and the hops between them, some of several atoms at once, within about 4.5 Å of the boundary. An optimiser of ours then relaxed on r²SCAN's forces the forms that might be lowest, and the forms and saddles of the lowest routes, aiming at 0.03 eV/Å, on 4 k-points and with a Gaussian smearing of 0.25 eV. Those runs had no spin. It passed by those of the host's hops that the potential, corrected by the case's DFT results, put about 0.3 eV or more under their route's top. Hops in which atoms pass from site to site in a ring round the cell, or that take an antisite about half its width from the rest of the defect, were left out. Each relaxed hop was traced from end to end, in steps that move no atom by more than about 1 Å, so a short one may have no points but its ends and its top. No frequencies were calculated. Each energy is a single point on 23 k-points, with a search for lower electronic states, extrapolated from a smearing of 0.15 eV. There the program solves a few k-points and interpolates to the rest, and the search's trials take a coarser mesh. The other methods are such single points on r²SCAN's deciding structures, on 23 k-points, scaled to their own volume of CuAl2: PBEsol (360 eV, lengths × 1.0011) and RPBE (360 eV, lengths × 1.0199). Lengths, charges and moments are r²SCAN's. A route is a chain of hops that carries Ge on without end, at least partly along the named direction, and its migration barrier is its highest point over that defect's lowest form. A guest and its vacancy or extra atom travel together, within about half the cell's width, so routes on which they part are left out. Of the host's atoms only Al was sent from site to site, so forms and routes with antisites weren't sought, though any that turned up count. They could raise or lower the barrier. Each migration barrier counts from the lowest state in its own cell, so where the boundary binds the mover it can have a higher one than the crystal and still carry more.", "known_errors": "In random cases without a gap, a second search, twice as hard and on another potential, changed the easiest direction's value by 0.03 eV on average (2% of the mean value), and by over 0.1 eV in 4 of 32, and the other direction's by 0.02 eV on average (1% of the mean value), and by over 0.1 eV in 3 of 32. In tests, mostly of metals' grain boundaries, a new search in a cell of about twice the area changed the easiest direction's value by 0.15 eV on average (8% of the mean value), and by over 0.1 eV in 7 of 12, and the other direction's by 0.13 eV on average (6% of the mean value), and by over 0.1 eV in 3 of 11. One ordered boundary or interface at 0 K isn't a real one, which is more disordered and has many routes. ", "lab_check": "Too few measurements could be compared to pass or fail our migration barriers in conducting compounds. The mean error of r²SCAN was 1.56 eV for 3 loosely measured activation energies of guests in films of TiN (205% of their size, with all of ours too high). Such measurements disagree widely, and a film may have open gaps between its grains.", "clean_boundary": {"method": "r²SCAN", "crystal": "θ phase", "sigma": 5, "disorientation_deg": 36.87, "energy_J_m2": 0.273, "excess_volume_A": 0.07, "work_of_separation_J_m2": 2.49, "roomiest_hole_radius_A": 1.96, "roomiest_hole_radius_in_the_bulk_A": 1.85, "repeat_in_coincidence_cells": 1, "found_by": "A search of 829 trials on interatomic potentials, ranked by the learned PET-MAD, varied the grains' slide, the boundary's number of atoms and its repeat, at the crystal's composition. r²SCAN relaxed the lowest candidates, and this is the lowest of those that ended soundly, or the simplest that ties with it."}, "in_the_perfect_crystal": [{"defect": "Ge in place of Al, with one Al vacancy", "searched": {"PET-MAD": {"starts": 122, "forms": 22, "paths": 60}, "r²SCAN": {"forms": 9, "paths": 3, "further_tops_looked_at": 3}}, "forms": [{"form": "A", "Ge": {"neighbours_A": {"Cu": [2.53, 2.58, 2.58, 2.59], "Al": [2.58, 2.86, 2.93, 3.09, 3.12, 3.14, 3.14, 3.25, 3.3, 3.32]}, "next_atom_beyond_those_A": 4.14, "Voronoi_volume_A3": 16.6, "from_the_nearest_Al_site_A": 0.12, "Bader_charge_e": -0.68}, "emptiest_Al_site_before_it_was_emptied": {"neighbours_A": {"Cu": [2.56, 2.56, 2.56, 2.56], "Al": [2.7, 2.85, 2.85, 3.07, 3.07, 3.07, 3.07, 3.19, 3.19, 3.19, 3.19]}, "next_atom_beyond_those_A": 4.24, "Voronoi_volume_A3": 15.6}, "nearest_atom_to_that_site_now_A": 2.58, "Ge_to_that_A": 2.96, "over_the_lowest_form_eV": {"r²SCAN": 0.0}}, {"form": "B", "Ge": {"neighbours_A": {"Cu": [2.52, 2.52, 2.6, 2.61], "Al": [2.61, 2.91, 3.01, 3.01, 3.17, 3.18, 3.21, 3.21, 3.24, 3.24]}, "next_atom_beyond_those_A": 4.17, "Voronoi_volume_A3": 16.6, "from_the_nearest_Al_site_A": 0.11, "Bader_charge_e": -0.57}, "emptiest_Al_site_before_it_was_emptied": {"neighbours_A": {"Cu": [2.56, 2.56, 2.56, 2.56], "Al": [2.7, 2.85, 2.85, 3.07, 3.07, 3.07, 3.07, 3.19, 3.19, 3.19, 3.19]}, "next_atom_beyond_those_A": 4.24, "Voronoi_volume_A3": 15.6}, "nearest_atom_to_that_site_now_A": 2.56, "Ge_to_that_A": 2.78, "over_the_lowest_form_eV": {"r²SCAN": 0.02}}, {"form": "C", "Ge": {"neighbours_A": {"Cu": [2.52, 2.52, 2.59, 2.59], "Al": [2.61, 2.85, 2.85, 3.1, 3.1, 3.13, 3.13, 3.22, 3.25, 3.27]}, "next_atom_beyond_those_A": 4.2, "Voronoi_volume_A3": 15.9, "from_the_nearest_Al_site_A": 0.05, "Bader_charge_e": -0.7}, "emptiest_Al_site_before_it_was_emptied": {"neighbours_A": {"Cu": [2.56, 2.56, 2.56, 2.56], "Al": [2.7, 2.85, 2.85, 3.07, 3.07, 3.07, 3.07, 3.19, 3.19, 3.19, 3.19]}, "next_atom_beyond_those_A": 4.24, "Voronoi_volume_A3": 15.6}, "nearest_atom_to_that_site_now_A": 2.58, "Ge_to_that_A": 3.19, "over_the_lowest_form_eV": {"r²SCAN": 0.02}}, {"form": "D", "Ge": {"neighbours_A": {"Cu": [2.56, 2.56, 2.58, 2.58], "Al": [2.59, 2.9, 2.95, 3.04, 3.04, 3.09, 3.09, 3.18, 3.19, 3.32, 3.32]}, "next_atom_beyond_those_A": 4.14, "Voronoi_volume_A3": 15.7, "from_the_nearest_Al_site_A": 0.1, "Bader_charge_e": -0.65}, "emptiest_Al_site_before_it_was_emptied": {"neighbours_A": {"Cu": [2.56, 2.56, 2.56, 2.56], "Al": [2.7, 2.85, 2.85, 3.07, 3.07, 3.07, 3.07, 3.19, 3.19, 3.19, 3.19]}, "next_atom_beyond_those_A": 4.24, "Voronoi_volume_A3": 15.6}, "nearest_atom_to_that_site_now_A": 2.59, "Ge_to_that_A": 4.98, "over_the_lowest_form_eV": {"r²SCAN": 0.09}}, {"form": "E", "Ge": {"neighbours_A": {"Cu": [2.57, 2.57, 2.57, 2.58], "Al": [2.6, 2.89, 2.9, 3.08, 3.08, 3.09, 3.09, 3.2, 3.21, 3.31, 3.31]}, "next_atom_beyond_those_A": 4.18, "Voronoi_volume_A3": 15.8, "from_the_nearest_Al_site_A": 0.05, "Bader_charge_e": -0.64}, "emptiest_Al_site_before_it_was_emptied": {"neighbours_A": {"Cu": [2.56, 2.56, 2.56, 2.56], "Al": [2.7, 2.85, 2.85, 3.07, 3.07, 3.07, 3.07, 3.19, 3.19, 3.19, 3.19]}, "next_atom_beyond_those_A": 4.24, "Voronoi_volume_A3": 15.6}, "nearest_atom_to_that_site_now_A": 2.58, "Ge_to_that_A": 5.84, "over_the_lowest_form_eV": {"r²SCAN": 0.13}}], "main_hops": [{"hop": 1, "between_forms": ["B", "B"], "atoms_that_move_A": [["Ge", 2.71]], "Ge_at_the_top": {"neighbours_A": {"Cu": [2.31, 2.32]}, "next_atom_beyond_those_A": 2.72, "Voronoi_volume_A3": 19.2, "Bader_charge_e": -0.37}, "top_over_its_two_ends_eV": {"r²SCAN": [0.58, 0.58]}, "top_over_the_lowest_form_eV": {"r²SCAN": 0.6}}, {"hop": 2, "between_forms": ["E", "D"], "atoms_that_move_A": [["Al", 2.62]], "Al_at_the_top": {"neighbours_A": {"Cu": [2.33, 2.33]}, "next_atom_beyond_those_A": 2.77, "Voronoi_volume_A3": 18.9, "Bader_charge_e": 1.24}, "top_over_its_two_ends_eV": {"r²SCAN": [0.55, 0.59]}, "top_over_the_lowest_form_eV": {"r²SCAN": 0.68}}], "lowest_route_in_any_direction": {"hops_in_a_repeat": 10, "repeat_A": 4.8, "highest_hop": 2, "migration_barrier_eV": {"r²SCAN": 0.68, "PBEsol": 0.59, "RPBE": 0.59}}}], "at_the_boundary": [{"defect": "Ge in place of Al, with one Al vacancy", "searched": {"PET-MAD": {"starts": 694, "forms": 299, "paths": 577}, "r²SCAN": {"forms": 36, "paths": 19, "further_tops_looked_at": 16}}, "forms": [{"form": "A", "Ge": {"height_A": 0.0, "neighbours_A": {"Cu": [2.57, 2.63], "Al": [2.6, 2.6, 2.76, 2.76]}, "next_atom_beyond_those_A": 3.04, "Voronoi_volume_A3": 17.4, "from_the_nearest_Al_site_A": 0.32, "Bader_charge_e": -1.34}, "emptiest_Al_site_before_it_was_emptied": {"height_A": 0.0, "neighbours_A": {"Al": [2.66, 2.66, 2.85, 2.85, 2.99, 3.07, 3.07], "Cu": [2.83, 2.83, 2.83, 2.83]}, "next_atom_beyond_those_A": 3.35, "Voronoi_volume_A3": 17.2}, "nearest_atom_to_that_site_now_A": 2.25, "Ge_to_that_A": 2.8, "over_the_lowest_form_eV": {"r²SCAN": 0.0}}, {"form": "B", "Ge": {"height_A": 0.0, "neighbours_A": {"Cu": [2.51, 2.53], "Al": [2.57, 2.57, 2.86, 2.87, 2.87, 2.87, 2.98, 2.99, 3.0, 3.01]}, "next_atom_beyond_those_A": 3.94, "Voronoi_volume_A3": 15.3, "from_the_nearest_Al_site_A": 0.02, "Bader_charge_e": -1.3}, "emptiest_Al_site_before_it_was_emptied": {"height_A": 0.0, "neighbours_A": {"Cu": [2.38, 2.38, 2.38, 2.38]}, "next_atom_beyond_those_A": 2.66, "Voronoi_volume_A3": 13.7}, "nearest_atom_to_that_site_now_A": 2.25, "Ge_to_that_A": 3.09, "over_the_lowest_form_eV": {"r²SCAN": 0.05}}, {"form": "C", "Ge": {"height_A": 0.0, "neighbours_A": {"Cu": [2.56, 2.58], "Al": [2.6, 2.6, 2.88, 2.89, 2.89, 2.89, 2.91, 3.04, 3.05]}, "next_atom_beyond_those_A": 3.41, "Voronoi_volume_A3": 16.1, "from_the_nearest_Al_site_A": 0.06, "Bader_charge_e": -1.24}, "emptiest_Al_site_before_it_was_emptied": {"height_A": 0.0, "neighbours_A": {"Cu": [2.38, 2.38, 2.38, 2.38]}, "next_atom_beyond_those_A": 2.66, "Voronoi_volume_A3": 13.7}, "nearest_atom_to_that_site_now_A": 2.26, "Ge_to_that_A": 5.66, "over_the_lowest_form_eV": {"r²SCAN": 0.07}}, {"form": "D", "Ge": {"height_A": 1.44, "neighbours_A": {"Cu": [2.64, 2.65, 2.66, 2.68], "Al": [2.79, 2.8, 2.91, 2.94, 3.05, 3.12, 3.13, 3.31, 3.33, 3.37]}, "next_atom_beyond_those_A": 4.09, "Voronoi_volume_A3": 18.4, "from_the_nearest_Al_site_A": 0.09, "Bader_charge_e": -0.51}, "emptiest_Al_site_before_it_was_emptied": {"height_A": 0.0, "neighbours_A": {"Al": [2.66, 2.66, 2.85, 2.85, 2.99, 3.07, 3.07], "Cu": [2.83, 2.83, 2.83, 2.83]}, "next_atom_beyond_those_A": 3.35, "Voronoi_volume_A3": 17.2}, "nearest_atom_to_that_site_now_A": 2.26, "Ge_to_that_A": 2.77, "over_the_lowest_form_eV": {"r²SCAN": 0.35}}, {"form": "E", "Ge": {"height_A": 1.41, "neighbours_A": {"Cu": [2.58, 2.62, 2.64, 2.67], "Al": [2.7, 2.85, 2.9, 2.96, 2.99, 3.03, 3.19]}, "next_atom_beyond_those_A": 3.32, "Voronoi_volume_A3": 16.9, "from_the_nearest_Al_site_A": 0.15, "Bader_charge_e": -0.62}, "emptiest_Al_site_before_it_was_emptied": {"height_A": 0.0, "neighbours_A": {"Cu": [2.54, 2.54], "Al": [2.64, 2.64, 2.88, 2.88, 2.88, 2.88, 2.95, 2.95, 3.07, 3.07, 3.07]}, "next_atom_beyond_those_A": 3.99, "Voronoi_volume_A3": 15.5}, "nearest_atom_to_that_site_now_A": 2.41, "Ge_to_that_A": 2.75, "over_the_lowest_form_eV": {"r²SCAN": 0.57}}, {"form": "F", "Ge": {"height_A": 2.12, "neighbours_A": {"Cu": [2.49, 2.5, 2.57, 2.58], "Al": [2.53]}, "next_atom_beyond_those_A": 2.86, "Voronoi_volume_A3": 15.8, "from_the_nearest_Al_site_A": 0.17}, "emptiest_Al_site_before_it_was_emptied": {"height_A": 0.0, "neighbours_A": {"Cu": [2.38, 2.38, 2.38, 2.38]}, "next_atom_beyond_those_A": 2.66, "Voronoi_volume_A3": 13.7}, "nearest_atom_to_that_site_now_A": 1.77, "Ge_to_that_A": 2.77, "host_atoms_well_off_their_sites": 1, "over_the_lowest_form_eV": {"r²SCAN": 0.59}}, {"form": "G", "Ge": {"height_A": 0.06, "neighbours_A": {"Cu": [2.48, 2.65], "Al": [2.56, 2.6, 2.73, 2.88, 2.9, 3.05, 3.06, 3.09]}, "next_atom_beyond_those_A": 3.24, "Voronoi_volume_A3": 17.1, "from_the_nearest_Al_site_A": 0.26, "Bader_charge_e": -1.23}, "emptiest_Al_site_before_it_was_emptied": {"height_A": 1.51, "neighbours_A": {"Cu": [2.58, 2.58, 2.6, 2.6], "Al": [2.85, 2.88, 2.88, 2.88, 2.88, 3.03, 3.13, 3.13, 3.24, 3.25, 3.27]}, "next_atom_beyond_those_A": 4.25, "Voronoi_volume_A3": 15.9}, "nearest_atom_to_that_site_now_A": 2.63, "Ge_to_that_A": 2.64, "over_the_lowest_form_eV": {"r²SCAN": 0.64}}, {"form": "H", "Ge": {"height_A": 4.17, "neighbours_A": {"Cu": [2.52, 2.52, 2.6, 2.62], "Al": [2.58]}, "next_atom_beyond_those_A": 2.91, "Voronoi_volume_A3": 16.0, "from_the_nearest_Al_site_A": 0.12}, "emptiest_Al_site_before_it_was_emptied": {"height_A": 2.27, "neighbours_A": {"Cu": [2.52, 2.52, 2.54, 2.54], "Al": [2.64, 2.83, 2.83, 2.85, 3.11, 3.13, 3.13, 3.13]}, "next_atom_beyond_those_A": 3.27, "Voronoi_volume_A3": 15.4}, "nearest_atom_to_that_site_now_A": 2.38, "Ge_to_that_A": 3.01, "over_the_lowest_form_eV": {"r²SCAN": 0.86}}, {"form": "I", "Ge": {"height_A": 2.24, "neighbours_A": {"Cu": [2.5, 2.51, 2.57, 2.58], "Al": [2.55, 2.84, 2.86, 2.87]}, "next_atom_beyond_those_A": 3.13, "Voronoi_volume_A3": 15.8, "from_the_nearest_Al_site_A": 0.09, "Bader_charge_e": -0.74}, "emptiest_Al_site_before_it_was_emptied": {"height_A": 2.25, "neighbours_A": {"Cu": [2.56, 2.56, 2.57, 2.57], "Al": [2.71, 2.88, 2.88, 2.95, 3.08, 3.08, 3.08, 3.08]}, "next_atom_beyond_those_A": 3.22, "Voronoi_volume_A3": 15.7}, "nearest_atom_to_that_site_now_A": 2.58, "Ge_to_that_A": 3.18, "over_the_lowest_form_eV": {"r²SCAN": 0.91}}, {"form": "J", "Ge": {"height_A": 2.29, "neighbours_A": {"Cu": [2.49, 2.49, 2.55, 2.56], "Al": [2.58, 2.8, 2.8, 2.91]}, "next_atom_beyond_those_A": 3.13, "Voronoi_volume_A3": 15.9, "from_the_nearest_Al_site_A": 0.02, "Bader_charge_e": -0.78}, "emptiest_Al_site_before_it_was_emptied": {"height_A": 4.22, "neighbours_A": {"Cu": [2.55, 2.55, 2.56, 2.56], "Al": [2.7, 2.86, 2.86, 3.05, 3.05, 3.06, 3.06, 3.13, 3.13, 3.2, 3.23]}, "next_atom_beyond_those_A": 4.2, "Voronoi_volume_A3": 15.4}, "nearest_atom_to_that_site_now_A": 2.57, "Ge_to_that_A": 3.11, "over_the_lowest_form_eV": {"r²SCAN": 0.94}}], "main_hops": [{"hop": 1, "between_forms": ["E", "G"], "atoms_that_move_A": [["Ge", 2.51]], "Ge_at_the_top": {"height_A": 0.66, "neighbours_A": {"Cu": [2.4], "Al": [2.49, 2.59, 2.6, 2.8]}, "next_atom_beyond_those_A": 3.11, "Voronoi_volume_A3": 19.1}, "top_over_its_two_ends_eV": {"r²SCAN": [0.47, 0.4]}, "top_over_the_lowest_form_eV": {"r²SCAN": 1.04}}, {"hop": 2, "between_forms": ["D", "E"], "atoms_that_move_A": [["Al", 2.94]], "Al_at_the_top": {"height_A": 0.03, "neighbours_A": {"Ge": [2.49], "Al": [2.59, 2.65, 2.72, 2.73], "Cu": [3.0]}, "next_atom_beyond_those_A": 3.37, "Voronoi_volume_A3": 20.8}, "top_over_its_two_ends_eV": {"r²SCAN": [0.85, 0.62]}, "top_over_the_lowest_form_eV": {"r²SCAN": 1.2}}, {"hop": 3, "between_forms": ["D", "one that isn't listed"], "atoms_that_move_A": [["Al", 2.94]], "Al_at_the_top": {"height_A": 0.03, "neighbours_A": {"Ge": [2.49], "Al": [2.59, 2.67, 2.71, 2.72]}, "next_atom_beyond_those_A": 3.04, "Voronoi_volume_A3": 20.9}, "top_over_the_lowest_form_eV": {"r²SCAN": 1.2}}, {"hop": 4, "between_forms": ["J", "H"], "atoms_that_move_A": [["Ge", 2.99]], "Ge_at_the_top": {"height_A": 3.65, "neighbours_A": {"Cu": [2.4, 2.4], "Al": [2.42, 2.59, 2.59]}, "next_atom_beyond_those_A": 2.97, "Voronoi_volume_A3": 18.2}, "top_over_its_two_ends_eV": {"r²SCAN": [0.53, 0.61]}, "top_over_the_lowest_form_eV": {"r²SCAN": 1.47}}, {"hop": 5, "between_forms": ["J", "one that isn't listed"], "atoms_that_move_A": [["Al", 2.54]], "Al_at_the_top": {"height_A": 3.83, "neighbours_A": {"Cu": [2.33, 2.34]}, "next_atom_beyond_those_A": 2.77, "Voronoi_volume_A3": 18.7, "Bader_charge_e": 1.2}, "top_over_the_lowest_form_eV": {"r²SCAN": 1.53}}, {"hop": 6, "between_forms": ["one that isn't listed", "one that isn't listed"], "atoms_that_move_A": [["Al", 2.98], ["Al", 1.69]], "Al_at_the_top": {"height_A": 1.88, "neighbours_A": {"Cu": [2.33, 2.68, 3.13, 3.15], "Al": [2.59, 2.7, 2.78, 2.82, 2.87]}, "next_atom_beyond_those_A": 3.49, "Voronoi_volume_A3": 18.7}, "top_over_the_lowest_form_eV": {"r²SCAN": 1.53}}, {"hop": 7, "between_forms": ["I", "F"], "atoms_that_move_A": [["Al", 3.02], ["Al", 1.82]], "Al_at_the_top": {"height_A": 1.88, "neighbours_A": {"Cu": [2.32, 2.74], "Al": [2.58, 2.66, 2.78, 2.84, 2.86]}, "next_atom_beyond_those_A": 3.13, "Voronoi_volume_A3": 18.8}, "top_over_its_two_ends_eV": {"r²SCAN": [0.67, 0.99]}, "top_over_the_lowest_form_eV": {"r²SCAN": 1.57}}, {"hop": 8, "between_forms": ["one that isn't listed", "one that isn't listed"], "atoms_that_move_A": [["Al", 2.73]], "Al_at_the_top": {"height_A": 3.86, "neighbours_A": {"Cu": [2.32, 2.34]}, "next_atom_beyond_those_A": 2.71, "Voronoi_volume_A3": 18.8, "Bader_charge_e": 1.31}, "top_over_the_lowest_form_eV": {"r²SCAN": 1.58}}], "lowest_route_along_[001]": {"hops_in_a_repeat": 8, "repeat_A": {"[001]": 4.8, "[1-30]": 0.0}, "highest_hop": 3, "migration_barrier_eV": {"r²SCAN": 1.2, "PBEsol": 1.22, "RPBE": 1.05}}, "lowest_route_along_[1-30]": {"hops_in_a_repeat": 23, "repeat_A": {"[001]": 2.4, "[1-30]": 9.49}, "highest_hop": 8, "migration_barrier_eV": {"r²SCAN": 1.58, "PBEsol": 1.66, "RPBE": 1.42}}}], "result": {"in the perfect crystal": {"migration_barrier_eV": {"r²SCAN": 0.68, "PBEsol": 0.59, "RPBE": 0.59}}, "along [001]": {"migration_barrier_eV": {"r²SCAN": 1.2, "PBEsol": 1.22, "RPBE": 1.05}}, "along [1-30]": {"migration_barrier_eV": {"r²SCAN": 1.58, "PBEsol": 1.66, "RPBE": 1.42}}, "segregation_energy_eV_negative_if_bound": {"r²SCAN": -0.94, "PBEsol": -0.99, "RPBE": -0.84}, "easiest_top_over_the_lowest_state_in_the_perfect_crystal_eV": {"r²SCAN": 0.26, "PBEsol": 0.24, "RPBE": 0.21}, "easiest_direction_less_the_perfect_crystal_eV": {"r²SCAN": 0.52, "PBEsol": 0.63, "RPBE": 0.46}, "agreement": "The methods agree on the sign. In r²SCAN, PBEsol and RPBE the migration barrier is higher along the boundary. They span 0.17 eV, or 27% of the largest.", "with_the_segregation_energy_counted": {"about": "That difference plus the segregation energy is the change in the activation energy of the flux that this defect carries, while it's dilute and in equilibrium with the perfect crystal. A strongly bound one soon fills its sites, and then gains less. Another defect may carry more.", "easiest_direction_less_the_perfect_crystal_eV": {"r²SCAN": -0.42, "PBEsol": -0.35, "RPBE": -0.38}, "agreement": "The methods agree on the sign. In r²SCAN, PBEsol and RPBE that flux has a lower activation energy along the boundary. They span 0.07 eV, or 17% of the largest."}, "log10_rates": {"about": "The common logarithm of (kT/h) exp(−E/kT), per second, with that migration barrier as E. The prefactor is assumed, and entropies and correlation are left out, so it may be off by a few powers of ten. It's for a defect that is already there.", "at_100_C": {"easiest direction": {"r²SCAN": -3.3, "PBEsol": -3.6, "RPBE": -1.3, "spread": 2.3}, "perfect crystal": {"r²SCAN": 3.7, "PBEsol": 4.9, "RPBE": 4.9, "spread": 1.2}}, "at_400_C": {"easiest direction": {"r²SCAN": 4.2, "PBEsol": 4.0, "RPBE": 5.3, "spread": 1.3}, "perfect crystal": {"r²SCAN": 8.1, "PBEsol": 8.7, "RPBE": 8.7, "spread": 0.6}}}}, "structures": {"of": "Ge in place of Al, with one Al vacancy, at the boundary, relaxed in r²SCAN", "cell_A": [[9.5995, 0.0, 0.0], [-2.3999, 9.4891, 0.0], [0.0, 0.0, 26.7024]], "boundary_at_z_A": 13.35, "symbols": "Cu Cu Cu Cu Cu Cu Cu Cu Cu Cu Cu Cu Al Al Al Al Al Al Al Al Al Al Al Al Al Al Al Al Cu Cu Cu Cu Cu Cu Cu Cu Cu Cu Cu Cu Cu Cu Cu Cu Cu Cu Cu Cu Cu Cu Cu Cu Cu Cu Cu Cu Cu Cu Cu Cu Cu Cu Cu Cu Cu Cu Cu Cu Cu Cu Cu Cu Al Al Al Al Al Al Al Al Al Al Al Al Al Al Al Al Al Al Al Al Al Al Al Al Al Al Al Al Al Al Al Al Al Al Al Al Al Al Al Al Al Al Al Al Al Al Al Al Al Al Al Al Al Al Al Al Al Al Al Al Al Al Al Al Al Al Al Al Al Al Al Al Al Al Al Al Al Al Al Al Al Al Al Al Al Al Al Al Al Al Al Al Al Al Ge", "lowest_form_A": [[1.2, 1.06, 0.0], [3.6, 1.06, 0.0], [5.97, 4.74, 1.99], [3.63, 4.74, 1.99], [3.63, 4.74, 24.72], [5.97, 4.74, 24.72], [6.0, 1.06, 0.0], [8.4, 1.06, 0.0], [10.77, 4.74, 1.99], [8.43, 4.74, 1.99], [8.43, 4.74, 24.72], [10.77, 4.74, 24.72], [4.8, 6.38, 0.0], [4.8, 3.39, 0.0], [2.4, 5.23, 0.0], [2.4, 8.3, 0.0], [4.8, 8.8, 1.51], [2.4, 2.55, 1.64], [2.4, 2.55, 25.06], [4.8, 8.8, 25.19], [9.6, 6.38, 0.0], [9.6, 3.39, 0.0], [7.2, 5.23, 0.0], [7.2, 8.3, 0.0], [9.6, 8.8, 1.51], [7.2, 2.55, 1.64], [7.2, 2.55, 25.06], [9.6, 8.8, 25.19], [6.0, 8.56, 3.79], [3.6, 8.57, 3.79], [1.2, 2.83, 5.74], [3.6, 2.83, 5.74], [3.59, 6.66, 7.6], [5.99, 6.66, 7.63], [3.58, 0.92, 9.56], [1.18, 0.92, 9.55], [3.56, 4.78, 11.3], [1.2, 4.79, 11.32], [5.93, 8.49, 13.35], [3.53, 8.52, 13.35], [1.19, 4.79, 15.39], [3.56, 4.78, 15.41], [1.18, 0.92, 17.15], [3.58, 0.93, 17.14], [5.99, 6.66, 19.08], [3.59, 6.66, 19.11], [3.6, 2.83, 20.97], [1.2, 2.83, 20.97], [3.61, 8.57, 22.91], [6.0, 8.56, 22.91], [10.8, 8.56, 3.79], [8.4, 8.56, 3.79], [6.0, 2.83, 5.74], [8.39, 2.83, 5.74], [8.39, 6.65, 7.63], [10.79, 6.65, 7.6], [8.37, 0.93, 9.57], [5.98, 0.94, 9.6], [8.37, 4.72, 11.48], [6.0, 4.73, 11.42], [10.78, 8.33, 13.35], [8.34, 8.4, 13.35], [6.0, 4.73, 15.29], [8.37, 4.72, 15.22], [5.98, 0.94, 17.11], [8.37, 0.93, 17.14], [10.79, 6.66, 19.11], [8.39, 6.65, 19.08], [8.39, 2.83, 20.96], [6.0, 2.84, 20.96], [8.4, 8.56, 22.91], [10.8, 8.57, 22.92], [4.8, 0.73, 2.24], [2.4, 6.95, 2.28], [4.8, 3.12, 3.52], [4.8, 6.3, 3.62], [2.4, 1.31, 4.08], [2.4, 4.5, 4.22], [2.4, 6.94, 5.37], [4.8, 0.6, 5.47], [4.8, 5.08, 6.01], [4.8, 8.3, 6.06], [2.4, 1.2, 7.3], [2.39, 4.41, 7.35], [2.39, 8.89, 7.9], [4.79, 2.56, 7.98], [4.8, 5.0, 9.13], [4.78, 8.18, 9.27], [2.39, 3.19, 9.74], [2.39, 6.37, 9.79], [4.75, 2.53, 11.12], [2.39, 8.72, 11.07], [4.74, 6.96, 11.73], [2.36, 0.51, 11.76], [2.34, 5.99, 13.35], [4.61, 4.27, 13.35], [2.36, 0.51, 14.94], [4.74, 6.96, 14.98], [2.39, 8.72, 15.64], [4.75, 2.53, 15.59], [2.38, 6.37, 16.91], [2.38, 3.19, 16.96], [4.78, 8.18, 17.43], [4.8, 5.0, 17.57], [4.79, 2.56, 18.72], [2.39, 8.9, 18.81], [2.4, 4.41, 19.36], [2.39, 1.2, 19.4], [4.8, 8.3, 20.65], [4.8, 5.08, 20.7], [4.8, 0.6, 21.23], [2.4, 6.94, 21.33], [2.4, 4.5, 22.48], [2.4, 1.31, 22.62], [4.8, 6.3, 23.08], [4.8, 3.12, 23.18], [2.4, 6.95, 24.43], [4.8, 0.73, 24.46], [9.6, 0.73, 2.25], [7.2, 6.95, 2.27], [9.6, 3.12, 3.52], [9.6, 6.3, 3.62], [7.2, 1.31, 4.08], [7.2, 4.5, 4.22], [7.19, 6.94, 5.39], [9.6, 0.59, 5.47], [9.59, 5.07, 6.0], [9.59, 8.29, 6.05], [7.18, 1.2, 7.32], [7.19, 4.4, 7.38], [7.18, 8.89, 7.88], [9.59, 2.56, 7.98], [9.57, 4.99, 9.15], [9.58, 8.18, 9.26], [7.18, 3.19, 9.79], [7.19, 6.34, 9.86], [9.6, 2.54, 11.04], [7.11, 8.74, 11.1], [9.55, 6.94, 11.68], [7.15, 0.78, 11.87], [7.21, 3.26, 13.36], [7.13, 6.13, 13.35], [9.9, 3.91, 13.35], [9.61, 1.16, 13.36], [7.15, 0.78, 14.83], [9.55, 6.94, 15.03], [7.11, 8.74, 15.61], [9.6, 2.54, 15.66], [7.19, 6.34, 16.85], [7.18, 3.19, 16.92], [9.59, 8.18, 17.45], [9.57, 4.99, 17.56], [9.59, 2.56, 18.73], [7.18, 8.89, 18.82], [7.2, 4.4, 19.32], [7.18, 1.21, 19.39], [9.59, 8.29, 20.65], [9.58, 5.08, 20.7], [9.6, 0.6, 21.24], [7.19, 6.94, 21.32], [7.2, 4.5, 22.48], [7.2, 1.31, 22.62], [9.6, 6.3, 23.08], [9.6, 3.12, 23.18], [7.2, 6.95, 24.43], [9.6, 0.73, 24.45], [4.49, 1.24, 13.36]], "top_of_the_easiest_route_A": [[1.2, 1.06, 0.0], [3.6, 1.06, 0.0], [5.97, 4.74, 1.99], [3.63, 4.74, 1.99], [3.63, 4.74, 24.72], [5.97, 4.74, 24.72], [6.0, 1.06, 0.0], [8.4, 1.06, 0.0], [10.77, 4.74, 1.99], [8.43, 4.74, 1.99], [8.43, 4.74, 24.72], [10.77, 4.74, 24.72], [4.8, 6.38, 0.0], [4.8, 3.39, 0.0], [2.4, 5.23, 0.0], [2.4, 8.3, 0.0], [4.8, 8.8, 1.51], [2.4, 2.55, 1.64], [2.4, 2.55, 25.06], [4.8, 8.8, 25.19], [9.6, 6.38, 0.0], [9.6, 3.39, 0.0], [7.2, 5.23, 0.0], [7.2, 8.3, 0.0], [9.6, 8.8, 1.51], [7.2, 2.55, 1.64], [7.2, 2.55, 25.06], [9.6, 8.8, 25.19], [5.99, 8.56, 3.79], [3.6, 8.57, 3.8], [1.2, 2.82, 5.73], [3.6, 2.83, 5.73], [3.59, 6.66, 7.61], [5.98, 6.66, 7.63], [3.58, 0.93, 9.52], [1.18, 0.92, 9.52], [3.56, 4.79, 11.3], [1.2, 4.76, 11.31], [5.97, 8.46, 13.35], [3.56, 8.44, 13.35], [1.2, 4.78, 15.39], [3.55, 4.77, 15.4], [1.16, 0.92, 17.21], [3.57, 0.93, 17.19], [5.98, 6.65, 19.07], [3.58, 6.66, 19.1], [3.59, 2.84, 20.98], [1.19, 2.84, 20.98], [3.6, 8.57, 22.91], [5.99, 8.56, 22.92], [10.8, 8.56, 3.79], [8.4, 8.56, 3.79], [6.0, 2.83, 5.74], [8.39, 2.82, 5.74], [8.39, 6.64, 7.61], [10.79, 6.65, 7.59], [8.37, 0.92, 9.58], [5.98, 0.94, 9.62], [8.38, 4.7, 11.47], [6.02, 4.76, 11.39], [10.8, 8.38, 13.37], [8.35, 8.31, 13.37], [6.0, 4.72, 15.3], [8.38, 4.7, 15.23], [5.97, 0.95, 17.09], [8.36, 0.93, 17.14], [10.78, 6.66, 19.1], [8.38, 6.65, 19.08], [8.39, 2.83, 20.96], [5.99, 2.84, 20.96], [8.4, 8.56, 22.92], [10.79, 8.57, 22.92], [4.8, 0.73, 2.24], [2.4, 6.95, 2.28], [4.8, 3.11, 3.52], [4.8, 6.3, 3.62], [2.4, 1.3, 4.08], [2.4, 4.5, 4.21], [2.4, 6.94, 5.37], [4.8, 0.59, 5.48], [4.8, 5.08, 6.01], [4.8, 8.3, 6.06], [2.4, 1.19, 7.28], [2.39, 4.41, 7.33], [2.39, 8.89, 7.91], [4.79, 2.56, 7.97], [4.8, 5.0, 9.14], [4.78, 8.18, 9.28], [2.39, 3.21, 9.7], [2.37, 6.42, 9.82], [4.8, 2.58, 11.08], [2.41, 8.77, 11.14], [4.77, 6.94, 11.73], [2.36, 5.99, 13.34], [4.67, 4.28, 13.34], [3.42, 1.92, 13.32], [2.32, 0.37, 15.09], [4.77, 6.93, 14.97], [2.42, 8.79, 15.57], [4.75, 2.53, 15.59], [2.38, 6.41, 16.88], [2.38, 3.19, 16.98], [4.77, 8.18, 17.43], [4.79, 5.0, 17.56], [4.78, 2.56, 18.73], [2.39, 8.89, 18.8], [2.38, 4.41, 19.36], [2.38, 1.2, 19.43], [4.79, 8.29, 20.64], [4.78, 5.08, 20.7], [4.79, 0.6, 21.23], [2.39, 6.94, 21.33], [2.4, 4.5, 22.49], [2.39, 1.31, 22.62], [4.8, 6.3, 23.08], [4.8, 3.12, 23.18], [2.4, 6.95, 24.43], [4.8, 0.73, 24.46], [9.6, 0.73, 2.24], [7.2, 6.95, 2.27], [9.6, 3.11, 3.52], [9.6, 6.3, 3.61], [7.2, 1.31, 4.08], [7.2, 4.49, 4.22], [7.19, 6.93, 5.38], [9.6, 0.59, 5.47], [9.59, 5.07, 6.0], [9.59, 8.28, 6.04], [7.18, 1.2, 7.32], [7.19, 4.4, 7.36], [7.18, 8.88, 7.89], [9.58, 2.55, 7.96], [9.58, 4.99, 9.14], [9.58, 8.15, 9.23], [7.2, 3.2, 9.77], [7.21, 6.34, 9.85], [9.58, 2.53, 11.04], [7.1, 8.72, 11.09], [9.6, 6.9, 11.7], [7.16, 0.75, 11.9], [7.19, 3.21, 13.34], [7.16, 6.09, 13.35], [9.88, 3.9, 13.35], [9.72, 1.14, 13.37], [7.16, 0.74, 14.81], [9.58, 6.91, 15.02], [7.08, 8.73, 15.62], [9.6, 2.52, 15.68], [7.19, 6.33, 16.84], [7.18, 3.2, 16.93], [9.58, 8.18, 17.46], [9.57, 4.99, 17.56], [9.58, 2.56, 18.74], [7.16, 8.89, 18.84], [7.18, 4.4, 19.34], [7.17, 1.2, 19.39], [9.59, 8.28, 20.66], [9.58, 5.08, 20.7], [9.59, 0.6, 21.24], [7.18, 6.93, 21.32], [7.2, 4.5, 22.48], [7.19, 1.31, 22.62], [9.6, 6.3, 23.08], [9.6, 3.12, 23.18], [7.2, 6.95, 24.43], [9.6, 0.73, 24.46], [2.32, 0.39, 11.68]]}, "run_times": ["search for forms and paths on the learned potential PET-MAD (167 atoms): 4,533 s on 16 vCPUs (AMD EPYC).", "r²SCAN relaxations of forms, paths and saddles in the DFT code, 17 runs (167 atoms): 11 to 121 s each on one H100.", "force constants on the learned potential PET-MAD, from which DFT's optimiser starts, 16 runs (167 atoms): 38 to 341 s each on 8 vCPUs (AMD EPYC, Intel Xeon).", "search for forms and paths on the learned potential PET-MAD, 11 runs (95 to 167 atoms): 2 to 357 s each on 8 vCPUs (AMD EPYC, Intel Xeon).", "r²SCAN single point, with a search for lower electronic states, in the DFT code, 19 runs (167 to 168 atoms): 29 to 42 s each on one H100.", "PBEsol stresses of the perfect crystal, for its lattice, in the DFT code (6 atoms): 51 s on 16 vCPUs (AMD EPYC).", "PBEsol single point, with a search for lower electronic states, in the DFT code, 7 runs (167 to 168 atoms): 17 to 24 s each on one H100.", "RPBE stresses of the perfect crystal, for its lattice, in the DFT code (6 atoms): 49 s on 16 vCPUs (AMD EPYC).", "RPBE single point, with a search for lower electronic states, in the DFT code, 7 runs (167 to 168 atoms): 19 to 31 s each on one H100.", "r²SCAN relaxations of forms, paths and saddles in the DFT code, 10 runs (95 atoms): 79 to 453 s each on 8 vCPUs (AMD EPYC 9755).", "r²SCAN single point, with a search for lower electronic states, in the DFT code, 8 runs (95 to 96 atoms): 247 to 535 s each on 8 vCPUs (AMD EPYC, AMD EPYC 9755).", "PBEsol single point, with a search for lower electronic states, in the DFT code, 4 runs (95 to 96 atoms): 120 to 143 s each on 8 vCPUs (AMD EPYC, AMD EPYC 9755).", "RPBE single point, with a search for lower electronic states, in the DFT code, 4 runs (95 to 96 atoms): 129 to 203 s each on 8 vCPUs (AMD EPYC, AMD EPYC 9755)."]}